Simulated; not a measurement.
{"material": "amorphous Si₇₈C₁₃N₉ at 2.483 g/cm³", "nominal_atomic_percent": {"C": 13.0, "N": 9.0, "Si": 78.0}, "how_its_cells_were_made": "Learned potentials (NEPs) cooled 6 melts of about 100 atoms (starting temperature 3200 to 3700 K) at 7.1 to 30 K/ps, at the stated density. Of several coolings of each, the amorphous one of lowest energy was annealed by the learned potential PET-MAD. The amorphous ones were 6 from the NEP fitted to PBEsol. VASP, in r²SCAN+rVV10 without spin, then relaxed each glass's atoms at 0 K. Springs hindered gas molecules from forming while it was hot. The density is an input. So fast a quench leaves far more dangling bonds than a real film has, and the composition may really crystallise or unmix.", "cell": "Number 6 of 6. One cell's values scatter about the glass's.", "atoms_in_the_cell": {"C": 13, "N": 10, "Si": 80}, "structure": {"method": "A learned potential's quench, last relaxed in r²SCAN+rVV10 by our DFT code.", "cubic_cell_side_angstrom": 11.936, "positions_angstrom": {"C": [[1.96, 2.44, 4.88], [2.79, 8.31, 4.87], [4.46, 10.05, 10.14], [7.08, 7.06, 2.77], [11.37, 0.91, 4.08], [0.65, 10.37, 5.25], [6.28, 8.92, 0.45], [4.47, 11.45, 0.77], [6.09, 4.07, 3.02], [5.91, 7.69, 5.56], [3.29, 8.54, 0.74], [5.02, 9.27, 3.07], [5.44, 5.95, 0.59]], "N": [[4.37, 6.37, 3.39], [1.56, 8.88, 10.29], [9.73, 10.68, 4.69], [11.66, 10.6, 2.29], [4.44, 7.55, 10.37], [1.36, 1.15, 2.05], [7.85, 10.0, 2.74], [2.4, 10.49, 2.73], [1.65, 11.22, 0.09], [11.48, 3.13, 2.84]], "Si": [[7.24, 6.63, 4.66], [10.46, 9.79, 7.72], [6.44, 4.42, 4.87], [3.88, 11.49, 5.51], [2.36, 10.12, 4.43], [4.86, 2.57, 2.99], [1.94, 2.15, 0.72], [7.73, 8.19, 11.44], [3.27, 3.7, 1.74], [11.53, 6.87, 5.25], [7.13, 5.87, 11.58], [6.14, 11.21, 5.3], [8.66, 9.43, 4.18], [4.9, 7.67, 0.26], [1.25, 11.38, 1.81], [5.71, 5.81, 2.42], [8.22, 1.68, 3.58], [2.89, 5.42, 3.41], [0.61, 10.2, 11.03], [11.45, 4.57, 1.88], [9.83, 7.94, 0.44], [0.18, 8.86, 6.33], [3.84, 9.98, 1.89], [6.79, 5.17, 9.35], [10.4, 4.28, 10.89], [1.6, 7.8, 1.43], [5.63, 0.7, 1.64], [0.94, 11.46, 6.9], [3.76, 1.85, 5.05], [5.28, 8.64, 9.16], [11.61, 9.28, 1.07], [0.6, 3.87, 11.74], [1.76, 5.91, 11.88], [9.71, 3.23, 6.84], [1.18, 1.77, 6.52], [7.32, 0.63, 6.74], [8.86, 6.66, 2.15], [0.78, 1.99, 3.48], [3.98, 4.96, 11.84], [2.03, 2.66, 8.49], [10.89, 5.27, 6.98], [6.97, 2.85, 9.92], [2.38, 6.43, 8.26], [9.13, 6.33, 8.45], [4.22, 2.63, 7.36], [3.96, 11.7, 9.42], [5.68, 10.51, 11.56], [1.52, 7.24, 3.81], [7.18, 1.88, 0.25], [11.49, 11.26, 9.18], [4.35, 5.87, 9.62], [5.92, 1.09, 8.67], [1.0, 7.2, 10.03], [10.57, 6.64, 10.39], [7.39, 11.54, 10.17], [6.58, 8.85, 2.3], [7.52, 3.29, 2.07], [11.31, 11.01, 4.01], [8.57, 8.47, 7.6], [3.07, 0.29, 11.62], [7.79, 2.68, 5.66], [7.08, 11.56, 3.14], [9.29, 2.77, 9.27], [9.56, 11.46, 6.31], [7.05, 9.15, 5.87], [4.52, 7.96, 4.19], [9.37, 0.92, 0.59], [9.69, 0.6, 10.21], [2.52, 8.36, 6.8], [1.25, 4.63, 7.38], [8.94, 4.71, 0.91], [4.61, 4.7, 6.35], [7.5, 9.28, 9.41], [10.32, 1.76, 2.77], [3.18, 8.89, 10.85], [10.91, 1.42, 5.89], [2.41, 4.24, 5.36], [5.03, 7.04, 7.1], [9.51, 7.23, 4.26], [3.02, 10.69, 7.51]]}}, "density": {"method": "It's an input.", "g_per_cm3": 2.48}, "pressure": {"method": "The static pressure at that density, in r²SCAN+rVV10 by our DFT code.", "known_error": "It was within 1.5 GPa of VASP's in 19 films. It depends on the quench, and isn't a prediction of a deposited film's stress.", "gpa": -1.6}, "thermal_conductivity": {"method": "Calculated by the harmonic theory of Allen and Feldman, in r²SCAN+rVV10 without spin, by our plane-wave PAW DFT code. That relaxed the cell's atoms again at its volume, to 0.003 eV/Å, and found its force constants by perturbation theory, at 500 eV and the k-point (¼, ¼, ¼). They were interpolated to 4×4×4 wavevectors. The long-ranged forces of the Born charges are left out in this cell, where the filled and empty levels at that k-point, which may be a defect's, lie within 0.5 eV, and the levels there are smeared by 0.05 eV. A mode's diffusivity sums its couplings to the others by the heat flux, and we gave that sum's delta function a Gaussian's standard deviation of 1.2 meV, which is four spacings of the lower half of the modes. The modes have Bose–Einstein statistics, and the structure is frozen at every temperature. Anharmonicity, the long free paths of sound waves, any electrons' heat and a film's interfaces are left out.", "known_error": "It failed its check, and can read far too low. For 17 films of silicon nitride, silicon and carbon at room temperature, it gave a median 0.7 of the measured value, and 0.4 to 1.0 for eight in ten. It told them apart no better than one constant does. Hydrogenated silicon came out at a third of the measured value, and a bulk diamond-like carbon at under a tenth. Three carbon films read 0.8 to 1.5 at room temperature, and 0.4 to 0.9 at 100 K.", "cautions": ["Some of these results are doubtful; see the notes after them."], "at_300_k_w_per_m_k": 0.7, "along_x_y_and_z_at_300_k_w_per_m_k": [0.743, 0.716, 0.64], "by_temperature_w_per_m_k": {"100 K": 0.38, "150 K": 0.525, "200 K": 0.613, "250 K": 0.666, "300 K": 0.7, "400 K": 0.738, "500 K": 0.758, "600 K": 0.77}, "notes_on_the_results": {"cautions": ["In this cell, halving or doubling the Gaussian changes the value at 100 K by 13%."]}}, "run_times": ["r²SCAN+rVV10 relaxation, perturbation theory and Allen–Feldman sums in our DFT code (103 atoms): 673 s on 16 vCPUs (AMD EPYC)."]}